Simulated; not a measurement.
{"formula": "Y2CoIr", "space_group": "Fm-3m", "property": "Mössbauer parameters", "of": {"nucleus": "193Ir"}, "method": {"name": "r²SCAN", "program": "dft", "known_error": "These runs use the DFT code's usual PAW data, as the ground state did."}, "notes": ["The hyperfine field rests on the calculated magnetic order, leaves out its orbital and dipolar parts, which can be as large, and isn't given as a value. It has hardly been tested at this nucleus, and may be several times off.", "Spin–orbit coupling is left out, which can move the gradients at and beside Ir. In our tests it moved some heavy elements' by next to nothing, and Bi's in Bi₂Se₃ by over half.", "The gradients are those of the magnetic state, whose order, uneven filling of the orbitals or slight distortion can give a site a gradient or an asymmetry that the structure's symmetry forbids.", "The remaining notes are on the crystal's structure and ground state.", "r²SCAN puts the magnetic metals Cr, Fe and Co too low in energy beside many of their compounds, so one that has been made can seem unstable, most of all where that element is among its competing phases.", "r²SCAN can give a metal moments that are too large, or that the real one lacks, and can choose the wrong order."], "caution": "The crystal's structure or ground state is in some doubt; see the notes after the results.", "values": {"sites": {"Ir": {"isomer_shift_mm_per_s": 1.97, "quadrupole_splitting_mm_per_s": -0.32, "Vzz_1e21_V_per_m2": -2.08, "asymmetry": 0, "Vzz_axis": "along ⟨100⟩", "contact_hyperfine_field_T": null}}}, "structure": {"cell": {"a": 6.813}, "sites": [["Y", "8c", 0.25, 0.25, 0.25], ["Co", "4a", 0, 0, 0], ["Ir", "4b", 0.5, 0.5, 0.5]], "relaxed_in": "r²SCAN", "starting_structure": "a calculated one from the Alexandria database"}, "ground_state": {"method": "r²SCAN", "program": "dft", "energy_above_hull_meV_per_atom": 54, "magnetic_order": "antiferromagnetic"}, "notes_on_the_results": {"notes": ["The parameters are for atoms at rest. Velocities are for the γ ray of 73 keV. The splitting has the sign of eQVzz, for the ground level's tabulated quadrupole moment Q of +751 mb (Stone, IAEA, INDC(NDS)-0833, 2021).", "At Ir, a coarser mesh of k-points changes the quadrupole splitting by 0.02 mm/s.", "At Ir the calculation gives a contact hyperfine field of size 42.8 T.", "By Löwdin's projections in the DFT code, Ir's d orbitals hold 8.13 electrons, and dxy + dx²−y² − (dxz + dyz)/2 − dz² is 0.00, with z along the axis of Vzz. These counts move charge from anions to cations, so they compare only between sites with like neighbours, and to about 0.03 electron. A positive imbalance makes Vzz more positive, but uneven p orbitals, which aren't counted, often outweigh it.", "The isomer shift is against Ir metal, from the density at the nucleus by a straight line that is fitted to the measured shifts of 7 sites. So few sites make the known error itself unsure, and five of them are complex ions, which we calculated in salts of our own choice.", "The structure's symmetry would allow no gradient at Ir, but the magnetic order, or a distortion too slight to be shown, breaks that symmetry.", "The remaining notes are on the crystal's structure and ground state.", "In its magnetic order, a distortion strains the crystal by up to 0.2%, which is averaged out in the structure that is given."]}, "run_times": {"this_property": ["r²SCAN single point with electric field gradients (8 atoms, 2,592 k-points, spin-polarised): 58 s on 16 vCPUs (Intel Xeon).", "r²SCAN single point with electric field gradients on a coarser k-mesh as a check (8 atoms, 1,210 k-points, spin-polarised): 1.9 min on 4 vCPUs (Intel Xeon).", "r²SCAN single point (8 atoms, 500 k-points, spin-polarised): 55 s on 4 vCPUs (Intel Xeon).", "Together these used 27 vCPU-minutes."]}}